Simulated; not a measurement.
{"formula": "YScBiTe", "space_group": "R3m", "property": "relaxed structure and formation energy", "method": {"name": "r²SCAN+rVV10", "program": "our DFT code"}, "notes": ["A learned potential took the relaxation's first steps, and DFT finished it. No distortion of lower symmetry was looked for, except any that an order of spins or orbitals brings, so the crystal may be unstable against one.", "The values with spin–orbit coupling rest on a further run, with no atom moved and the spins started along c. All the others leave it out. In our tests on six compounds, our DFT code and VASP differed by 0.01 eV per atom on average in the coupling's effect on the formation energy.", "The hull is built from a list of measured and predicted phases of these elements, in the same method. Most of those were relaxed by a learned potential and then loosely by DFT, which in a few left the potential's cell as it was.", "In our tests the cohesive energies of 22 transition metals missed by 0.4 eV per atom on average, and a compound carries its elements' errors in proportion.", "Without spin–orbit coupling, which lowers free atoms of Tl, Pb, Bi and Po, the cohesive energy is too high.", "The states at the Fermi level are averaged over about 0.1 eV.", "Our list of phases has no other structure of this formula, so none was compared.", "r²SCAN+rVV10 can give a metal moments that are too large, or that the real one lacks, and can choose the wrong order."], "caution": "Some of these results are doubtful; see the notes after them.", "values": {"formation_energy_eV_per_atom": -1.179, "energy_above_hull_meV_per_atom": 80, "cohesive_energy_eV_per_atom": 4.58, "band_gap_eV": 0.0, "states_at_fermi_level_per_eV_per_atom": 0.37, "unenhanced_sommerfeld_coefficient_mJ_per_K2_per_mol_of_atoms": 0.86, "density_g_per_cm3": 6.9, "volume_Å3_per_atom": 28.29, "magnetic_order": "ferromagnetic", "kind_of_order_is_decided_in_this_method": false, "net_moment_μB_per_formula_unit": 0.71, "formation_energy_with_spin_orbit_eV_per_atom": -1.165, "band_gap_with_spin_orbit_eV": 0.0, "states_at_fermi_level_with_spin_orbit_per_eV_per_atom": 0.37, "dimensions_of_bonding": 3, "is_polar": true, "nearest_neighbours_Å": {"Sc–Bi": 2.92, "Sc–Te": 3.02, "Y–Bi": 3.12}, "neighbours": {"Y": "3 Bi at 3.12 Å and 3 Te at 3.16 Å", "Sc": "3 Bi at 2.92 Å and 3 Te at 3.02 Å", "Bi": "3 Sc at 2.92 Å and 3 Y at 3.12 Å", "Te": "3 Sc at 3.02 Å and 3 Y at 3.16 Å [TeSc₃Y₃ trigonal prism]"}, "shortest_distances_of_other_pairs_Å": {"Y–Sc": 3.84}, "lowest_mixture_of_other_formulas": [{"formula": "Y6Bi5Te", "space_group": "C2/m", "share_of_atoms": 0.5, "formation_energy_eV_per_atom": -1.234, "structure_is_from": "Alexandria"}, {"formula": "ScTe", "space_group": "P6_3/mmc", "share_of_atoms": 0.333, "formation_energy_eV_per_atom": -1.363, "structure_is_from": "the Materials Project"}, {"formula": "Sc2BiTe", "space_group": "Pbcm", "share_of_atoms": 0.167, "formation_energy_eV_per_atom": -1.129, "structure_is_from": "OQMD"}], "energy_above_that_mixture_meV_per_atom": 80}, "structure": {"cell": {"a": 4.195, "c": 22.27}, "sites": [["Y", "3a", 0, 0, 0], ["Sc", "3a", 0, 0, 0.1723], ["Bi", "3a", 0, 0, 0.5785], ["Te", "3a", 0, 0, 0.7581]], "relaxed_in": "r²SCAN+rVV10", "before_relaxation": {"source": "a calculated one from the Alexandria database", "space_group": "R3m", "cell": {"a": 4.234, "c": 22.294}, "sites": [["Y", "3a", 0, 0, 0], ["Sc", "3a", 0, 0, 0.172], ["Bi", "3a", 0, 0, 0.5787], ["Te", "3a", 0, 0, 0.7576]]}}, "notes_on_the_results": {"notes": ["Through its 3 Te, Y shares a face with 1 Sc, and corners with 6 Y (Y–Te–Y 83°) and 6 Sc. Through its 3 Te, Sc shares a face with 1 Y, and corners with 6 Y and 6 Sc (Sc–Te–Sc 88°). That count leaves out Bi.", "The formation energy is relative to hcp Y (ferromagnetic in r²SCAN+rVV10, unlike the real metal; the moments lower that metal by about 40 meV per Y atom), hcp Sc (ferromagnetic in r²SCAN+rVV10, unlike the real metal; the moments lower that metal by about 40 meV per Sc atom), rhombohedral Bi and trigonal Te.", "The magnetic order is undecided, since the lowest states are too close to rank with confidence."], "on_the_method": {"known_error": "On compounds with a large volume per atom in our tests, it missed measured formation enthalpies by 0.06 eV per atom and volumes by 1.7% on average. Its competing phases and elements may have used any of our builds. Put on one zero, their energies agreed within 0.13 meV per atom in nine of ten, but about one magnetic run in fifty ended in another state."}}, "run_times": {"relaxation_and_ground_state": ["The learned potential PET-MAD, first guess at the structure, which DFT may not use (4 atoms): 12 s on 4 vCPUs (AMD EPYC).", "Our DFT code, r²SCAN+rVV10 single point, 6 runs: from 8 s (4 atoms, 338 k-points, light settings) to 24 s (4 atoms, 800 k-points, spin-polarised, light settings) on 4 vCPUs (Intel Xeon), summing to 1.7 min.", "Our DFT code, r²SCAN+rVV10 single point, 4 runs (spin-polarised): from 18 s (8 atoms, 196 k-points, light settings) to 3.1 min (16 atoms, 512 k-points) on 16 vCPUs (Intel Xeon), summing to 5.1 min.", "Our DFT code, r²SCAN+rVV10 relaxation, 2 runs (4 atoms, spin-polarised): 17 s (392 k-points, 5 steps) and 43 s (2,048 k-points, 4 steps) on 16 vCPUs (Intel Xeon).", "Our DFT code, r²SCAN+rVV10 single point with band energies (4 atoms, 2,048 k-points, bands at 213 k-points, spin-polarised): 27 s on 16 vCPUs (Intel Xeon).", "Our DFT code, r²SCAN+rVV10 single point with density of states (4 atoms, 1,372 k-points, spin-polarised): 19 s on 16 vCPUs (Intel Xeon).", "Our DFT code, r²SCAN+rVV10+SOC single point with density of states (4 atoms, 1,372 k-points): 50 s on 16 vCPUs (Intel Xeon).", "Together these used 2.2 vCPU-hours."]}}